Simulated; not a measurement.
{"formula": "Nb2Te3O11", "space_group": "P2_12_12", "property": "Bader charges", "method": {"name": "r²SCAN, with Bader's analysis of the density", "program": "our DFT code", "known_error": "In our tests on over 100 crystals, our DFT code's and VASP's mean charges of an element differed by 0.01 e in the median, and by about 0.3 e at most, in perchlorates, where our DFT code's match a calculation with all the electrons."}, "notes": ["Sites are numbered by element in the order of the structure's list, and are given only where an element's atoms differ by 0.05 e or more.", "A Bader charge is not an oxidation state: in a salt it's usually smaller, and in an alloy it also counts how the atoms share the space.", "Our own script averages the atoms' charges, and gives any maximum of the density on a bond between two like atoms of a non-metal or metalloid to those atoms.", "The values leave out spin–orbit coupling.", "The remaining notes are on the crystal's structure and ground state.", "In a wide-gap oxide of Ti, V, Nb, Ta, Mo or W, the gap in r²SCAN is typically 0 to 15% below the measured edge of absorption, by our tests."], "structure": {"cell": {"a": 7.8, "b": 15.764, "c": 4.028}, "sites": [["Nb", "4c", 0.1284, 0.3983, 0.2523], ["Te", "2a", 0, 0, 0.1372], ["Te", "4c", 0.1902, 0.2032, 0.8587], ["O", "2b", 0, 0.5, 0.1959], ["O", "4c", 0.0819, 0.6722, 0.2114], ["O", "4c", 0.1366, 0.1148, 0.1597], ["O", "4c", 0.1461, 0.9563, 0.8063], ["O", "4c", 0.1485, 0.3933, 0.697], ["O", "4c", 0.2486, 0.782, 0.8123]], "relaxed_in": "r²SCAN", "starting_structure": "a measured one from the Crystallography Open Database"}, "values": {"mean_charges_e": {"Nb": 2.9, "Te": 2.47, "O": -1.2}, "charges_of_unlike_sites_e": {"Te1": 2.53, "Te2": 2.44, "O1": -1.14, "O2": -1.23, "O3": -1.23, "O4": -1.23, "O5": -1.13, "O6": -1.23}, "mean_basin_volumes_Å3": {"Nb": 9.3, "Te": 18.1, "O": 15.9}}, "ground_state": {"method": "r²SCAN", "program": "our DFT code", "energy_above_hull_meV_per_atom": 0, "magnetic_order": "none"}, "run_times": {"this_property": ["Our DFT code, r²SCAN single point with Bader charges (32 atoms, 80 k-points): 26 s on 16 vCPUs (AMD EPYC)."]}}